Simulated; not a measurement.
{"material": "GeS on MgPSe₃", "family": "stacked monolayers of unlike semiconductors", "design": {"first": "MgPSe3", "second": "GeS"}, "what": "The band offsets of one monolayer on another. The barrier for an electron is the second sheet's conduction edge less the first's, and for a hole the first's valence edge less the second's. Where a sheet's two faces are of different elements, the one named last faces the other sheet. A polar sheet's free structure may be given either way up. No sheet's stability was tested. Structures are Cartesian, in Å.", "method": "Each free sheet is relaxed in r²SCAN+rVV10 within its structure type, after a rough relaxation in PBEsol. Its band edges against the vacuum are HSE06's, with r²SCAN's shift by spin–orbit coupling. A slightly strained common cell, relaxed in r²SCAN+rVV10, adds the dipole that joining makes. It stands for a twisted or incommensurate stack, on which the spacing and binding depend. The sheets' mixing of states and screening of each other are left out, as are excitons, and an alloy is one ordered cell. All is in VASP, without spin polarisation.", "check_against_measurements": {"summary": "No barrier for electrons was scored against a measurement in this family. Five between dichalcogenides of Mo, W or Pt were missed by 0.07 eV on average (Baranowski 2017, Li 2021, Catanzaro 2023, Zhao 2024, Zhang 2025). The one that was found for another sheet, from MoS₂ into BN, is converted from two measurements for holes that disagree (Xing 2020, Huberich 2026), and the calculation is 1.3 eV under their mean. The barrier for holes failed its check, mostly through doubtful measurements that it missed by up to 2.8 eV, as from WSe₂ into SnS₂ (Zribi 2019). It was 0.4 to 0.5 eV too small into BN from three dichalcogenides (Ulstrup 2019, Sushko 2020, Magorrian 2022), and 0.4 too large from MoSe₂ into PbI₂ (Xiao 2020). From WS₂ into GaS it is 0.97 eV, against 0.58 for stoichiometric GaS and 0.92 for a sulphur-poor film (Lu 2021). The least change below is a guess from those misses. No binding energy was checked.", "properties": {"barrier for electrons": {"bar": "unchecked", "least_change_taken_as_resolved": "0.6 eV"}}, "failed": {"barrier for holes": "an error in a change of 1.12 eV, against a bar of 0.35 and 1.07 for predicting no change, mostly through three doubtful measurements among nine"}}, "caution": "Some of these results are doubtful; see the notes after them.", "first": {"name": "MgPSe3", "formula": "MgPSe3", "structure_type": "a honeycomb of cations around pairs of P, like FePS₃", "edges_against_the_facing_vacuum_eV": {"r2SCAN": {"valence": -6.243, "conduction": -3.747}, "HSE06": {"valence": -6.587, "conduction": -3.539}, "HSE06_with_spin_orbit_shift": {"valence": -6.573, "conduction": -3.535}}, "edges_in_this_cell's_zone": ["K", "K"], "gap_eV": 3.039, "least_direct_gap_eV": 3.039, "vacuum_rise_from_far_to_facing_side_eV": -0.0, "before_relaxing": {"symbols": ["Mg", "Mg", "Se", "Se", "Se", "Se", "Se", "Se", "P", "P"], "cell": [[6.404, 0.0, 0.0], [-3.202, 5.546027, 0.0], [0.0, 0.0, 17.430287]], "positions": [[0.0, 0.0, 8.74005], [3.202, 1.848676, 8.690238], [1.034246, 1.860877, 7.0], [-1.07331, 1.883431, 10.430287], [-2.107556, 3.719905, 7.0], [-1.034246, 5.533825, 10.430287], [1.07331, 5.511272, 7.0], [2.107556, 3.674797, 10.430287], [0.0, 3.697351, 7.608513], [0.0, 3.697351, 9.821775]]}, "relaxed": {"symbols": ["Mg", "Mg", "Se", "Se", "Se", "Se", "Se", "Se", "P", "P"], "cell": [[6.390194, -0.0, 0.0], [-3.195097, 5.53407, 0.0], [0.0, 0.0, 17.432024]], "positions": [[0.0, 0.0, 8.762135], [3.195097, 1.84469, 8.66989], [1.029954, 1.853547, 7.0], [5.315292, 1.879497, 10.432025], [-2.104855, 3.715331, 7.0], [2.165143, -0.008857, 10.432025], [1.074901, 5.499263, 7.0], [2.104855, 3.663429, 10.432025], [0.0, 3.68938, 7.608555], [0.0, 3.68938, 9.82347]]}}, "second": {"name": "GeS", "formula": "GeS", "structure_type": "puckered, like black phosphorus", "edges_against_the_facing_vacuum_eV": {"r2SCAN": {"valence": -5.31, "conduction": -3.317}, "HSE06": {"valence": -5.547, "conduction": -3.118}, "HSE06_with_spin_orbit_shift": {"valence": -5.545, "conduction": -3.165}}, "edges_in_this_cell's_zone": ["Γ", "0.68 Å⁻¹ from Γ"], "gap_eV": 2.38, "least_direct_gap_eV": 2.438, "vacuum_rise_from_far_to_facing_side_eV": 0.0, "before_relaxing": {"symbols": ["Ge", "S", "Ge", "S"], "cell": [[3.7125, 0.0, 0.0], [0.0, 4.095, 0.0], [0.0, 0.0, 16.385]], "positions": [[0.0, 0.1638, 9.385], [1.85625, 1.8837, 9.385], [1.85625, 2.2113, 7.0], [0.0, -0.1638, 7.0]]}, "relaxed": {"symbols": ["Ge", "S", "Ge", "S"], "cell": [[3.533215, 0.0, 0.0], [0.0, 4.599905, 0.0], [0.0, 0.0, 16.607049]], "positions": [[3.533215, 0.345989, 9.607049], [1.766607, 1.953964, 9.303468], [1.766607, 2.645942, 7.0], [-0.0, 4.253916, 7.303581]]}}, "alignment": "type II, with electrons in MgPSe₃ and holes in GeS, 1.92 eV apart", "barriers_from_first_into_second_eV": {"electron": 0.457, "hole": -1.115}, "stack": {"principal_strains": [[-0.0199, -0.0209], [0.0223, 0.0212]], "spacing_A": 3.477, "rigid_binding_meV_per_A2": 14.51, "rise_of_second_sheet_by_the_dipole_eV": 0.087, "before_relaxing": {"symbols": ["Mg", "Mg", "Se", "Se", "Se", "Se", "Se", "Se", "P", "P", "Mg", "Mg", "Se", "Se", "Se", "Se", "Se", "Se", "P", "P", "Mg", "Mg", "Se", "Se", "Se", "Se", "Se", "Se", "P", "P", "Mg", "Mg", "Se", "Se", "Se", "Se", "Se", "Se", "P", "P", "Mg", "Mg", "Se", "Se", "Se", "Se", "Se", "Se", "P", "P", "Mg", "Mg", "Se", "Se", "Se", "Se", "Se", "Se", "P", "P", "Ge", "S", "Ge", "S", "Ge", "S", "Ge", "S", "Ge", "S", "Ge", "S", "Ge", "S", "Ge", "S", "Ge", "S", "Ge", "S", "Ge", "S", "Ge", "S", "Ge", "S", "Ge", "S", "Ge", "S", "Ge", "S", "Ge", "S", "Ge", "S", "Ge", "S", "Ge", "S", "Ge", "S", "Ge", "S", "Ge", "S", "Ge", "S"], "cell": [[10.836425, 0.0, 0.0], [1e-06, 18.789055, 0.0], [0.0, 0.0, 23.738074]], "positions": [[5.418213, 15.657546, 8.762135], [3.612142, 12.526037, 8.66989], [5.452291, 13.579546, 7.0], [1.831479, 11.457493, 10.432025], [9.021683, 13.535492, 7.0], [3.578064, 14.604037, 10.432025], [7.198877, 10.463072, 7.0], [5.426884, 11.516581, 10.432025], [7.224284, 12.526037, 7.608555], [7.224284, 12.526037, 9.82347], [0.0, 12.526037, 8.762135], [9.030354, 9.394528, 8.66989], [0.034079, 10.448036, 7.0], [7.249691, 8.325984, 10.432025], [3.603471, 10.403983, 7.0], [8.996276, 11.472528, 10.432025], [1.780664, 7.331563, 7.0], [0.008672, 8.385072, 10.432025], [1.806071, 9.394528, 7.608555], [1.806071, 9.394528, 9.82347], [5.418213, 9.394528, 8.762135], [3.612142, 6.263018, 8.66989], [5.452291, 7.316527, 7.0], [1.831479, 5.194475, 10.432025], [9.021683, 7.272474, 7.0], [3.578063, 8.341019, 10.432025], [7.198877, 4.200053, 7.0], [5.426884, 5.253563, 10.432025], [7.224283, 6.263018, 7.608555], [7.224283, 6.263018, 9.82347], [0.0, 6.263018, 8.762135], [9.030354, 3.131509, 8.66989], [0.034079, 4.185018, 7.0], [7.249691, 2.062966, 10.432025], [3.60347, 4.140965, 7.0], [8.996276, 5.20951, 10.432025], [1.780664, 1.068544, 7.0], [0.008671, 2.122054, 10.432025], [1.806071, 3.131509, 7.608555], [1.806071, 3.131509, 9.82347], [5.418213, 3.131509, 8.762135], [3.612142, 0.0, 8.66989], [5.452291, 1.053509, 7.0], [1.831479, 17.720512, 10.432025], [9.021683, 1.009455, 7.0], [3.578063, 2.078, 10.432025], [7.198877, 16.72609, 7.0], [5.426884, 17.7796, 10.432025], [7.224283, 0.0, 7.608555], [7.224283, 0.0, 9.82347], [0.0, 0.0, 8.762135], [9.030355, 15.657546, 8.66989], [0.034079, 16.711055, 7.0], [7.249691, 14.589002, 10.432025], [3.603471, 16.667002, 7.0], [8.996276, 17.735547, 10.432025], [1.780664, 13.594581, 7.0], [0.008672, 14.648091, 10.432025], [1.806071, 15.657546, 7.608555], [1.806071, 15.657546, 9.82347], [3.922142, 0.523312, 14.131025], [2.11607, 2.16532, 14.434606], [2.11607, 2.871944, 16.738074], [0.31, 4.513952, 16.434493], [3.922142, 5.220576, 14.131025], [2.11607, 6.862584, 14.434606], [2.116071, 7.569208, 16.738074], [0.31, 9.211216, 16.434493], [3.922142, 9.91784, 14.131025], [2.116071, 11.559848, 14.434606], [2.116071, 12.266472, 16.738074], [0.31, 13.908479, 16.434493], [3.922142, 14.615103, 14.131025], [2.116071, 16.257112, 14.434606], [2.116071, 16.963736, 16.738074], [0.310001, 18.605743, 16.434493], [7.534283, 0.523312, 14.131025], [5.728212, 2.16532, 14.434606], [5.728212, 2.871944, 16.738074], [3.922142, 4.513952, 16.434493], [7.534283, 5.220576, 14.131025], [5.728212, 6.862584, 14.434606], [5.728212, 7.569208, 16.738074], [3.922142, 9.211216, 16.434493], [7.534284, 9.91784, 14.131025], [5.728212, 11.559848, 14.434606], [5.728212, 12.266472, 16.738074], [3.922142, 13.908479, 16.434493], [7.534284, 14.615103, 14.131025], [5.728212, 16.257112, 14.434606], [5.728212, 16.963736, 16.738074], [3.922142, 18.605743, 16.434493], [0.31, 0.523312, 14.131025], [9.340354, 2.16532, 14.434606], [9.340354, 2.871944, 16.738074], [7.534283, 4.513952, 16.434493], [0.31, 5.220576, 14.131025], [9.340354, 6.862584, 14.434606], [9.340354, 7.569208, 16.738074], [7.534284, 9.211216, 16.434493], [0.31, 9.91784, 14.131025], [9.340354, 11.559848, 14.434606], [9.340354, 12.266472, 16.738074], [7.534284, 13.908479, 16.434493], [0.31, 14.615103, 14.131025], [9.340354, 16.257112, 14.434606], [9.340354, 16.963736, 16.738074], [7.534284, 18.605743, 16.434493]]}, "relaxed": {"symbols": ["Mg", "Mg", "Se", "Se", "Se", "Se", "Se", "Se", "P", "P", "Mg", "Mg", "Se", "Se", "Se", "Se", "Se", "Se", "P", "P", "Mg", "Mg", "Se", "Se", "Se", "Se", "Se", "Se", "P", "P", "Mg", "Mg", "Se", "Se", "Se", "Se", "Se", "Se", "P", "P", "Mg", "Mg", "Se", "Se", "Se", "Se", "Se", "Se", "P", "P", "Mg", "Mg", "Se", "Se", "Se", "Se", "Se", "Se", "P", "P", "Ge", "S", "Ge", "S", "Ge", "S", "Ge", "S", "Ge", "S", "Ge", "S", "Ge", "S", "Ge", "S", "Ge", "S", "Ge", "S", "Ge", "S", "Ge", "S", "Ge", "S", "Ge", "S", "Ge", "S", "Ge", "S", "Ge", "S", "Ge", "S", "Ge", "S", "Ge", "S", "Ge", "S", "Ge", "S", "Ge", "S", "Ge", "S"], "cell": [[10.836425, 0.0, 0.0], [1e-06, 18.789055, 0.0], [0.0, 0.0, 23.596914]], "positions": [[5.410364, 15.672542, 8.799065], [3.628173, 12.510096, 8.696704], [5.428657, 13.597557, 7.011639], [1.836022, 11.471071, 10.501383], [9.050749, 13.544472, 7.020906], [3.589671, 14.588892, 10.473527], [7.196659, 10.43547, 7.027233], [5.396776, 11.510555, 10.498095], [7.223786, 12.529489, 7.641043], [7.219955, 12.53408, 9.864773], [10.8367, 12.495956, 8.802057], [9.026843, 9.392176, 8.725425], [0.005101, 10.454051, 7.021691], [7.24917, 8.340933, 10.514461], [3.625715, 10.407607, 7.018362], [9.011382, 11.463859, 10.507749], [1.780839, 7.299465, 7.013777], [10.815612, 8.359481, 10.500057], [1.802543, 9.385084, 7.646681], [1.803172, 9.380624, 9.870405], [5.418548, 9.394886, 8.810741], [3.632249, 6.277634, 8.696376], [5.438928, 7.337614, 7.014526], [1.849083, 5.236004, 10.491578], [9.046743, 7.289439, 7.017493], [3.601783, 8.312599, 10.495277], [7.201024, 4.1675, 7.019354], [5.409412, 5.228539, 10.49524], [7.229929, 6.257735, 7.64237], [7.229042, 6.25714, 9.864914], [10.835999, 6.266317, 8.801666], [9.048047, 3.116865, 8.697983], [0.017075, 4.201624, 7.018757], [7.262459, 2.094974, 10.503646], [3.636215, 4.150962, 7.026596], [9.030509, 5.186782, 10.486495], [1.782196, 1.045254, 7.033972], [10.822853, 2.121948, 10.512957], [1.811563, 3.136317, 7.65664], [1.811972, 3.141953, 9.883062], [5.41898, 3.103557, 8.804197], [3.613031, 18.789182, 8.727292], [5.426449, 1.062518, 7.024467], [1.829719, 17.7485, 10.506847], [9.048231, 1.01742, 7.019949], [3.605087, 2.0653, 10.51418], [7.198698, 16.70275, 7.020838], [5.404708, 17.77467, 10.51329], [7.224683, 18.788387, 7.654561], [7.229104, 0.002044, 9.879511], [10.83643, 0.002925, 8.810941], [9.047795, 15.677292, 8.695648], [0.014948, 16.740587, 7.0], [7.24566, 14.633337, 10.465692], [3.628717, 16.690112, 7.011963], [9.024218, 17.721468, 10.510615], [1.78083, 13.566604, 7.01799], [10.813644, 14.637869, 10.46056], [1.805196, 15.662736, 7.627568], [1.801073, 15.66909, 9.849062], [3.910037, 0.553717, 13.943723], [2.101537, 2.154237, 14.239706], [2.115044, 2.893033, 16.530311], [0.303066, 4.492013, 16.238104], [3.908224, 5.249893, 13.944276], [2.101304, 6.85539, 14.234302], [2.11482, 7.584172, 16.527793], [0.306303, 9.184348, 16.251478], [3.930449, 9.972815, 13.972368], [2.120557, 11.5707, 14.295434], [2.12525, 12.282771, 16.589656], [0.312404, 13.88643, 16.329604], [3.94795, 14.596259, 14.016536], [2.120989, 16.205912, 14.242991], [2.118544, 16.980735, 16.522615], [0.309811, 18.578804, 16.229789], [7.526126, 0.549295, 13.951327], [5.717271, 2.156308, 14.243459], [5.715613, 2.890581, 16.534746], [3.91631, 4.497087, 16.234622], [7.526249, 5.239643, 13.959445], [5.717457, 6.851811, 14.240267], [5.717922, 7.586374, 16.530773], [3.91559, 9.189474, 16.245819], [7.538586, 9.973558, 13.971908], [5.734656, 11.571391, 14.297832], [5.721113, 12.281485, 16.59454], [3.927553, 13.895534, 16.318362], [7.543918, 14.589157, 14.031251], [5.741428, 16.221927, 14.260559], [5.720813, 16.987515, 16.537075], [3.915499, 18.588754, 16.230379], [0.297494, 0.548424, 13.943618], [9.327685, 2.152514, 14.238798], [9.337518, 2.88531, 16.532434], [7.527861, 4.489678, 16.250072], [0.292514, 5.245633, 13.947995], [9.326903, 6.856508, 14.236861], [9.334708, 7.581723, 16.529495], [7.529546, 9.185096, 16.245177], [0.310522, 9.971887, 13.978245], [9.345311, 11.57068, 14.297744], [9.348562, 12.274728, 16.596914], [7.537656, 13.880608, 16.331817], [0.306831, 14.58441, 14.025352], [9.346052, 16.2143, 14.258305], [9.341848, 16.980059, 16.53538], [7.533582, 18.584424, 16.239604]]}}, "notes_on_the_results": {"warnings": ["One barrier is too near zero for this method to settle the type of alignment."]}, "run_times": ["r²SCAN+rVV10 relaxation of a free sheet in VASP, on 5×5 k-points (10 atoms): 981 s on 16 vCPUs (AMD EPYC).", "r²SCAN and HSE06 bands of a free sheet in VASP, on 6×6 k-points (10 atoms): 376 s on 60 vCPUs (AMD EPYC).", "r²SCAN bands of a free sheet with spin–orbit coupling in VASP, on 6×6 k-points (10 atoms): 113 s on 60 vCPUs (AMD EPYC).", "r²SCAN+rVV10 relaxation of a free sheet in VASP, on 9×8 k-points (4 atoms): 2,018 s on 16 vCPUs (AMD EPYC).", "r²SCAN and HSE06 bands of a free sheet in VASP, on 14×10 k-points (4 atoms): 404 s on 16 vCPUs (AMD EPYC).", "r²SCAN bands of a free sheet with spin–orbit coupling in VASP, on 42×30 k-points (4 atoms): 2,866 s on 16 vCPUs (AMD EPYC).", "r²SCAN+rVV10 search for the stack's spacing in VASP, on 2×2 k-points (108 atoms): 4,655 s on 60 vCPUs (AMD EPYC).", "r²SCAN+rVV10 relaxation of the stack in VASP, on 2×2 k-points, 3 runs (108 atoms): 3,144 to 5,149 s each on 60 vCPUs (AMD EPYC).", "r²SCAN+rVV10 energy and dipole of the stack in VASP, on 2×2 k-points (108 atoms): 3,503 s on 60 vCPUs (AMD EPYC).", "r²SCAN+rVV10 energy and dipole of the stack's lower sheet in VASP, on 2×2 k-points (60 atoms): 870 s on 60 vCPUs (AMD EPYC).", "r²SCAN+rVV10 energy and dipole of the stack's upper sheet in VASP, on 2×2 k-points (48 atoms): 1,504 s on 60 vCPUs (AMD EPYC)."]}